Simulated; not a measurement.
{"formula": "C5H6AgNO3", "space_group": "P2_1", "property": "Bader charges", "method": {"name": "r²SCAN+rVV10, with Bader's analysis of the density", "program": "our DFT code", "known_error": "In our tests on over 100 crystals, our DFT code's and VASP's mean charges of an element differed by 0.01 e in the median, and by about 0.3 e at most, in perchlorates, where our DFT code's match a calculation with all the electrons."}, "notes": ["Sites are numbered by element in the order of the structure's list, and are given only where an element's atoms differ by 0.05 e or more.", "A Bader charge is not an oxidation state: in a salt it's usually smaller, and in an alloy it also counts how the atoms share the space.", "Our own script averages the atoms' charges, and gives any maximum of the density on a bond between two like atoms of a non-metal or metalloid to those atoms.", "The remaining notes are on the crystal's structure and ground state.", "r²SCAN+rVV10 puts Cu's and Ag's filled d levels too high, so such a compound's gap is typically 0.6 to 1.1 eV too narrow, and can close."], "caution": "The crystal's structure or ground state is in some doubt; see the notes after the results.", "values": {"mean_charges_e": {"Ag": 0.67, "C": 0.72, "O": -1.24, "N": -1.32, "H": 0.13}, "charges_of_unlike_sites_e": {"C1": 1.73, "C2": 1.51, "C3": 0.38, "C4": -0.03, "C5": 0.02, "C6": -0.01, "C7": 1.51, "C8": -0.03, "C9": 0.39, "C10": 1.71, "H1": 0.08, "H2": 0.52, "H3": 0.08, "H4": 0.06, "H5": 0.07, "H6": 0.04, "H7": 0.5, "H8": 0.03, "H9": 0.06, "H10": 0.03, "H11": 0.03, "H12": 0.08}, "mean_basin_volumes_Å3": {"Ag": 19.6, "C": 7.0, "O": 15.8, "N": 13.2, "H": 5.6}}, "structure": {"cell": {"a": 4.916, "b": 13.212, "c": 9.231, "beta": 91.14}, "sites": [["Ag", "2a", 0.0197, 0, 0.2764], ["Ag", "2a", 0.4346, 0.5492, 0.895], ["C", "2a", 0.0064, 0.21, 0.1273], ["C", "2a", 0.0596, 0.9734, 0.8824], ["C", "2a", 0.1389, 0.3125, 0.1004], ["C", "2a", 0.1603, 0.4725, 0.2336], ["C", "2a", 0.257, 0.3624, 0.2399], ["C", "2a", 0.3211, 0.7613, 0.4638], ["C", "2a", 0.4067, 0.1095, 0.5377], ["C", "2a", 0.375, 0.6629, 0.5458], ["C", "2a", 0.4406, 0.7422, 0.3116], ["C", "2a", 0.4205, 0.3383, 0.7399], ["O", "2a", 0.1446, 0.1513, 0.2073], ["O", "2a", 0.1829, 0.355, 0.696], ["O", "2a", 0.2186, 0.045, 0.908], ["O", "2a", 0.2219, 0.6932, 0.9311], ["O", "2a", 0.2857, 0.0309, 0.5021], ["O", "2a", 0.4358, 0.8966, 0.1805], ["N", "2a", 0.0547, 0.8862, 0.9549], ["N", "2a", 0.3713, 0.1594, 0.6631], ["H", "2a", 0.0791, 0.5001, 0.3355], ["H", "2a", 0.1859, 0.8713, 0.0395], ["H", "2a", 0.1072, 0.7811, 0.4536], ["H", "2a", 0.3208, 0.5243, 0.1997], ["H", "2a", 0.3008, 0.299, 0.0225], ["H", "2a", 0.1961, 0.613, 0.5438], ["H", "2a", 0.2728, 0.126, 0.7473], ["H", "2a", 0.1769, 0.3241, 0.3348], ["H", "2a", 0.2814, 0.7213, 0.2323], ["H", "2a", 0.429, 0.8244, 0.515], ["H", "2a", 0.4777, 0.3554, 0.2448], ["H", "2a", 0.4391, 0.673, 0.6587]], "relaxed_in": "r²SCAN+rVV10", "starting_structure": "a measured one from the Crystallography Open Database"}, "ground_state": {"method": "r²SCAN+rVV10", "program": "our DFT code", "energy_above_hull_meV_per_atom": 190, "magnetic_order": "none"}, "notes_on_the_results": {"notes": ["The remaining notes are on the crystal's structure and ground state.", "Its volume ends 7% smaller than in the measured structure from which it began."]}, "run_times": {"this_property": ["Our DFT code, r²SCAN+rVV10 single point with Bader charges (64 atoms, 60 k-points): 48 s on 16 vCPUs (AMD EPYC)."]}}